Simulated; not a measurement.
{"formula": "MgAg6Al2", "space_group": "C2/c", "property": "orbital make-up of the electronic states", "method": {"name": "r²SCAN, with Löwdin's projections of the states", "program": "our DFT code", "known_error": "In our tests on 61 crystals, our DFT code and VASP agreed within 0.05 eV on a centre and 1 point on a share nine times in ten, but another choice of orbitals often changes a share by 10 to 60% of itself, and typically moves a centre by 0.1 eV, or by 0.3 for an early metal's d and 0.7 for a metal's p."}, "notes": ["Our DFT code projects the states on free atoms' orbitals, made orthogonal by Löwdin's method, and our own script averages over energy, so counts and shares are approximate.", "A shell's centre is the mean energy of the middle 80% of its filled states, over all its element's atoms, and its marks are the means around their 10% and 90% points. Its count includes its share of the bonds, so a formally empty shell has one too.", "Energies are from the Fermi level, and states are counted down to −12 eV, or −17 for Al 3p. A shell may have gaps between its marks, so its centre is a mean and needn't be a level. Weight in a distant band can pull a mark far out, and the centre too.", "Densities of states are of both spins, and are converged to about 5%, except beside narrow peaks and in dips. Those at the Fermi level are averaged over about 0.1 eV, so beside a steep edge they take in its tail."], "caution": "Some of these results are doubtful; see the notes after them.", "structure": {"cell": {"a": 13.112, "b": 9.538, "c": 4.903, "beta": 96.97}, "sites": [["Mg", "4e", 0, 0.1203, 0.25], ["Ag", "8f", 0.0552, 0.3764, 0.5227], ["Ag", "8f", 0.1156, 0.1309, 0.8067], ["Ag", "8f", 0.2284, 0.1226, 0.348], ["Al", "8f", 0.1644, 0.3719, 0.0921]], "relaxed_in": "r²SCAN", "starting_structure": "a calculated one from the Alexandria database"}, "values": {"filled_shells": {"Ag 4d": {"electrons_per_atom": 9.8, "centre_eV": -5.52, "lower_mark_eV": -6.7, "upper_mark_eV": -4.3}, "Al 3p": {"electrons_per_atom": 2.7, "centre_eV": -3.68, "lower_mark_eV": -7.1, "upper_mark_eV": -0.7}}, "states_at_the_fermi_level_per_eV_per_atom": 0.24, "mean_states_per_eV_per_atom_in_ranges_from_the_fermi_level": {"−1.5 to 0 eV": 0.25, "−0.3 to 0 eV": 0.25, "0 to 0.3 eV": 0.25, "0 to 1.5 eV": 0.26}, "shares_at_the_fermi_level_percent": {"Al 3p": 35, "Ag 4d": 10, "the rest": 55}, "states_at_the_fermi_level_per_eV_per_atom_of_its_element": {"Ag 4d": 0.037, "Al 3p": 0.37}}, "ground_state": {"method": "r²SCAN", "program": "our DFT code", "energy_above_hull_meV_per_atom": 48, "magnetic_order": "none"}, "notes_on_the_results": {"notes": ["Within 1.5 eV of the Fermi level the density of states, per eV and atom and averaged over about 0.1 eV, is highest (0.29) at the upper end of that range. Within 1.5 eV of the Fermi level it is lowest (0.24) at −1.15 eV.", "The rest of the states lies in shells that aren't named, such as most elements' outer s, or in no orbital, as between the atoms. At the Fermi level it is so large that the named shells are a poor description. Most metals' empty p shells aren't projected on, so their neighbours' counts and shares take in part of that weight.", "The remaining notes are on the crystal's structure and ground state.", "Another structure of this formula, one from Alexandria in space group P4_2/mnm, lies 17 meV per atom below the crystal."]}, "run_times": {"this_property": ["Our DFT code, r²SCAN single point with density of states (18 atoms, 175 k-points, 1,134-point k-mesh for the density of states): 95 s on 16 vCPUs (Intel Xeon)."]}}